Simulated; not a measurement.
{"compound": "Cu3(C5H7N2)3", "formula": "C15H21Cu3N6", "g_per_mol": 476.0, "ligands_with_charges_guessed_from_their_bond_lengths": {"C5H7N2": "Cc1cc(C)[n-]n1, bound by 2 N to 2 metal atoms"}, "crystal": "The start is a measured structure (at 298 K, Jun He et al., 2006, doi:10.1039/b601009a; COD 7101255). As it's used here, it's in P-1 and is made of molecules, with 2 C15H21Cu3N6 in a primitive cell.", "method": "Plane-wave PAW DFT in VASP 6.6.1, at 520 eV, without spin–orbit coupling. rev-vdW-DF2 relaxed the crystal, with its cell and in its starting symmetry unless a mode at Γ proved clearly unstable, and the free molecule. r²SCAN-D4, r²SCAN+rVV10 and, in all but the dearest crystals, PBE0-D4 are single points on those structures. The compound is taken to stay this crystal and to evaporate whole: melting, other crystal forms, the loss of a ligand and decomposition weren't calculated, so a value doesn't show that it can be sublimed. Each molecule is in a cube that keeps it over 9 Å from its images, with a dipole correction. The crystal's k-mesh is 2×2×2 for its energies, in a primitive cell of 8.3×10.2×11.3 Å. PBE0's exact exchange is cut off at 7 Å in both phases. No other size of molecule was tried in the vapour. Its vibrations weren't calculated, so it has no vapour pressure, and the crystal's stability is untested.", "known_errors": ["In a check against measurements, rev-vdW-DF2 met our marks for enthalpies and temperatures, but missed our mark for changes between like compounds. They're mostly halides, carbonyls, cyclopentadienyls and β-diketonates, with no amide or alkoxide. Some vibrations, single points and gases' shapes were redone after its first scores.", "On 69 measured crystals the enthalpy's mean error was 13% in rev-vdW-DF2, 13% in r²SCAN-D4, 19% in r²SCAN+rVV10 and 11% in PBE0-D4, with biases of +8%, +3%, +17% and +3%. Part of that is the measurements', as two of one compound differ by 13% on average, in the 39 that have several. In rev-vdW-DF2 the change between 92 like pairs was off by 14 kJ/mol (81% of its mean size), with the right sign in 40 of the 53 changes of 10 kJ/mol or more.", "On 29, the kelvins at which a measured pressure is reached were off by 8%, 12%, 8% and 12%, in that order of methods, and the pressures by a mean 1.0, 1.6, 1.0 and 1.7 powers of ten. For the 16 metal-organics, hypothetical packings included, log10 of the calculated pressure over the measured one averaged +1.2, +1.9, +0.1 and +2.4, and 9 M(acac)3's entropies of sublimation were 12 to 20% too high, which r²SCAN+rVV10's high enthalpies offset.", "Hypothetical packings were off by 24% in 25 enthalpies and 15% in 6 temperatures, in rev-vdW-DF2. The worst temperature, ZrBr4's, was off by -44%.", "A second DFT program, our DFT code, repeated 44 early crystals' static energies on the same structures. It differed by a mean 1.5% in r²SCAN+rVV10, but was always lower in rev-vdW-DF2: by 4 to 7% for compounds with carbon, and by up to 18% for halides.", "In small crystals, 680 eV (six tested) or finer grids (five) moved the static energies by 0.6% at most. Another 3 Å on the least vacuum and the mesh's least repeat (eleven) moved them by up to 0.3%, or 2% in SbI3. A larger cell for the vibrations moved six crystals' entropies by up to 1.6%, and their lowest optical modes by up to 7%, but in 39 whose first cell had forces of over 0.04 eV/Å it moved the entropy by up to 6%, and in 17 of those a low mode by 10 to 58%. ", "For a random 30 early molecules of over 35 atoms, a longer search of the gas's shapes, from another seed, gained at most 0.6 kJ/mol (0.3% of the static energy). "], "spin": {"net_unpaired_electrons": "0", "about": "No other spin of the crystal's own molecule was calculated. The monomer's spin was chosen separately."}, "sublimation": [{"change": "Cu3(C5H7N2)3, crystal → Cu3(C5H7N2)3, gas", "static_energy_kJ_per_mol": {"rev-vdW-DF2": 181.4, "r²SCAN-D4": 192.5, "r²SCAN+rVV10": 207.6, "PBE0-D4": 184.9, "range": "26.2 kJ/mol, 14% of their mean size"}, "enthalpy_at_298_K_kJ_per_mol_guessed_as_2RT_less": {"rev-vdW-DF2": 176.4, "r²SCAN-D4": 187.6, "r²SCAN+rVV10": 202.6, "PBE0-D4": 179.9, "range": "26.2 kJ/mol, 14% of their mean size"}}, {"change": "1/3 Cu3(C5H7N2)3, crystal → CuC5H7N2 (the monomer), gas", "static_energy_kJ_per_mol": {"rev-vdW-DF2": 336.4, "r²SCAN-D4": 360.7, "r²SCAN+rVV10": 367.6, "PBE0-D4": 340.3, "range": "31.2 kJ/mol, 9% of their mean size"}, "enthalpy_at_298_K_kJ_per_mol_guessed_as_2RT_less": {"rev-vdW-DF2": 331.4, "r²SCAN-D4": 355.8, "r²SCAN+rVV10": 362.7, "PBE0-D4": 335.3, "range": "31.3 kJ/mol, 9% of their mean size"}}], "parts_of_the_first_static_energy_kJ_per_mol": {"parting_the_rigid_molecules_in_rev-vdW-DF2": 189.0, "their_relaxing_in_the_gas_in_rev-vdW-DF2": -7.6, "the_D4_term_of_r²SCAN-D4": 108.2, "the_D4_term_of_PBE0-D4": 194.5}, "in_rev-vdW-DF2": {"mean_bonds_Å": {"measured": {"Cu–N": 1.853}, "relaxed_crystal": {"Cu–N": 1.85}, "gas": {"Cu–N": 1.842}}, "crystal": {"density_g_per_cm3": 1.837, "short_contacts_between_molecules_Å": {"C···H": 2.63, "N···H": 2.58, "H···H": 2.19, "Cu···Cu": 2.75}, "space_group": "P-1", "hall_symbol": "-P 1", "cell_Å_and_degrees": [8.269, 10.166, 11.317, 69.568, 75.267, 81.718], "fractional_sites": "Cu 0.6281 0.9188 0.2343; Cu 0.4806 0.7811 0.5332; Cu 0.3311 0.0879 0.3771; N 0.7101 0.7417 0.3195; N 0.5443 0.0915 0.1414; N 0.6477 0.6813 0.4498; N 0.4163 0.1650 0.2007; N 0.2907 0.8651 0.6117; N 0.2261 0.9951 0.5461; C 0.8357 0.5264 0.3825; C 0.4735 0.2846 0.9886; C 0.0510 0.9138 0.7384; C 0.8244 0.6491 0.2774; C 0.5804 0.1627 0.0130; C 0.7222 0.5506 0.4892; C 0.3724 0.2827 0.1093; C 0.1862 0.8149 0.7284; C 0.0808 0.0259 0.6216; C 0.9150 0.6851 0.1392; C 0.7158 0.1082 0.9232; C 0.6779 0.4576 0.6263; C 0.2393 0.3868 0.1444; C 0.2250 0.6758 0.8223; C 0.9806 0.1605 0.5760; H 0.9163 0.4321 0.3820; H 0.4699 0.3643 0.8953; H 0.9439 0.9047 0.8193; H 0.8877 0.7965 0.0863; H 0.8762 0.6212 0.0911; H 0.0515 0.6665 0.1299; H 0.7352 0.1841 0.8247; H 0.6839 0.0085 0.9191; H 0.8355 0.0887 0.9547; H 0.5902 0.5152 0.6851; H 0.7904 0.4211 0.6672; H 0.6168 0.3642 0.6345; H 0.1975 0.3578 0.2503; H 0.1287 0.3916 0.1051; H 0.2859 0.4933 0.1062; H 0.3362 0.6780 0.8583; H 0.2501 0.5929 0.7767; H 0.1195 0.6466 0.9062; H 0.9924 0.1923 0.4706; H 0.0227 0.2462 0.5976; H 0.8469 0.1481 0.6222"}, "gas": {"Cu3(C5H7N2)3": {"search": "The learned potential OrbMol-v2 relaxed 16 shaken starts, with any groups turned, and no other isomer tried. DFT relaxed the shape that it has in the crystal's start, and the potential's lowest. They ended within 0.3 kJ/mol.", "ligand_atoms_at_bonding_distance": "Cu has 2 N (×3)", "dipole_D": 0.01, "structure_Å": "Cu -1.407 0.651 -0.988; Cu 0.792 -1.592 -0.466; Cu 0.615 0.941 1.455; N -1.311 -0.800 -2.119; N -1.535 2.116 0.121; N -0.379 -1.785 -1.875; N -0.640 2.257 1.160; N 1.980 -1.435 0.932; N 1.884 -0.354 1.782; C -1.556 -2.381 -3.679; C -2.003 4.028 1.180; C 3.559 -1.647 2.500; C -2.030 -1.151 -3.209; C -2.364 3.185 0.123; C -0.519 -2.747 -2.816; C -0.916 3.411 1.808; C 2.991 -2.225 1.359; C 2.837 -0.472 2.734; C -3.149 -0.302 -3.714; C -3.430 3.348 -0.908; C 0.374 -3.943 -2.848; C -0.141 3.836 3.011; C 3.329 -3.503 0.667; C 3.018 0.566 3.791; H -1.920 -2.937 -4.539; H -2.470 4.969 1.455; H 4.390 -2.032 3.083; H -2.920 0.767 -3.588; H -4.087 -0.508 -3.172; H -3.330 -0.494 -4.780; H -4.235 3.995 -0.534; H -3.867 2.375 -1.180; H -3.034 3.804 -1.830; H 0.629 -4.272 -1.828; H 1.318 -3.728 -3.375; H -0.116 -4.779 -3.367; H 0.919 3.555 2.916; H -0.529 3.363 3.929; H -0.199 4.925 3.146; H 3.190 -3.411 -0.421; H 2.689 -4.332 1.014; H 4.373 -3.784 0.859; H 2.049 0.986 4.101; H 3.643 1.401 3.434; H 3.508 0.137 4.676"}, "CuC5H7N2 (the monomer)": {"search": "The learned potential OrbMol-v2 relaxed 16 shaken starts, with its groups turned and its ligands swung about the metal. DFT relaxed the shape that it has in the crystal's start, and the potential's lowest. They ended within 0.3 kJ/mol. The potential then pulled loose donor atoms onto the metal, and searched again if that helped. DFT relaxed the result, which gained under 0.3 kJ/mol, if anything.", "net_unpaired_electrons": 0, "ligand_atoms_at_bonding_distance": "Cu has 1 N", "dipole_D": 3.91, "structure_Å": "Cu 0.636 -1.566 0.776; N 0.830 0.623 -0.836; N 0.019 -0.042 0.036; C -1.149 1.708 -0.624; C 0.124 1.690 -1.242; C -1.187 0.581 0.188; C 0.711 2.664 -2.211; C -2.264 0.047 1.070; H -1.942 2.442 -0.748; H 1.717 2.338 -2.505; H 0.788 3.673 -1.772; H 0.093 2.750 -3.120; H -1.878 -0.204 2.072; H -2.724 -0.864 0.651; H -3.060 0.793 1.195"}}}, "run_times": ["r²SCAN single point on a molecule, to choose its spin, in VASP, 3 runs (15 to 45 atoms): 43 to 358 s each on 16 vCPUs (AMD EPYC).", "rev-vdW-DF2 relaxation of a crystal and its cell in VASP (90 atoms): 2,813 s on 16 vCPUs (AMD EPYC).", "single points on a crystal, up to r²SCAN+rVV10, in VASP (90 atoms): 587 s on 16 vCPUs (Intel Xeon).", "single points on a crystal, up to PBE0, in VASP (90 atoms): 8,427 s on 32 vCPUs (AMD EPYC).", "rev-vdW-DF2 single point on a molecule in its crystal's shape, in VASP (45 atoms): 233 s on 16 vCPUs (Intel Xeon).", "a search of a molecule's shapes, with the learned potential OrbMol-v2, 3 runs (15 to 45 atoms): 16 to 81 s each on 8 vCPUs (AMD EPYC).", "rev-vdW-DF2 relaxation of a molecule in VASP, 5 runs (15 to 45 atoms): 400 to 2,841 s each on 16 vCPUs (AMD EPYC, Intel Xeon).", "single points on a molecule, up to r²SCAN+rVV10, in VASP, 2 runs (15 to 45 atoms): 499 to 1,121 s each on 16 vCPUs (AMD EPYC, Intel Xeon).", "single points on a molecule, up to PBE0, in VASP, 2 runs (15 to 45 atoms): 550 to 690 s each on 16 vCPUs (AMD EPYC, Intel Xeon)."]}